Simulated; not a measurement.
{"formula": "YAgTeS", "space_group": "R-3m", "property": "band gap", "method": {"name": "HSE06, without phonons or spin–orbit coupling, but for the values that name the coupling", "program": "dft", "known_error": "In our tests on 80 compounds of Cu or Ag, HSE06 missed the measured gap by 0.35 eV on average, and was usually too narrow."}, "notes": ["HSE06's band edges were sought on its k-mesh, at points where the ground state's bands lie at or near their edges, and where its own levels pointed to a narrower gap. So a place that symmetry doesn't fix is usually taken from those bands, and is only rough.", "The change that spin–orbit coupling makes to the gap is from HSE06 made self-consistent with it.", "Coordinates of k are in the reciprocal axes of the conventional cell."], "values": {"band_gap_eV": 2.25, "gap_type": "indirect", "valence_top_at": "near k = (0, 0.03, 0.68)", "conduction_bottom_at": "near k = (0.28, 0.28, 0)", "least_direct_gap_eV": 2.73, "least_direct_gap_at": "near k = (0, 0.08, 0.73)", "band_gap_with_spin_orbit_eV": 2.0, "least_direct_gap_with_spin_orbit_eV": 2.52}, "structure": {"cell": {"a": 4.49, "c": 34.896}, "sites": [["Ag", "6c", 0, 0, 0.1886], ["Y", "6c", 0, 0, 0.3836], ["Te", "6c", 0, 0, 0.1076], ["S", "6c", 0, 0, 0.3039]], "relaxed_in": "r²SCAN+rVV10", "starting_structure": "a calculated one from the Alexandria database"}, "ground_state": {"method": "r²SCAN+rVV10", "program": "dft", "energy_above_hull_meV_per_atom": 28, "band_gap_eV": 1.75, "band_gap_with_spin_orbit_eV": 1.53, "magnetic_order": "none"}, "run_times": {"this_property": ["HSE06 single point with band energies, 2 runs (8 atoms): 14 s (25 k-points, bands at 4 k-points) and 23 s (50 k-points, bands at 6 k-points) on 16 vCPUs (AMD EPYC).", "HSE06+SOC single point with band energies (8 atoms, 25 k-points, bands at 4 k-points): 84 s on 16 vCPUs (AMD EPYC).", "Together these used 32 vCPU-minutes."]}}